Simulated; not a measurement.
{"formula": "RaZn2Si2O7", "space_group": "Cmcm", "property": "refractive index and optical absorption", "method": {"name": "r²SCAN by independent particles, moved to HSE06's gap, without excitons, local fields, phonons or spin–orbit coupling", "program": "dft", "known_error": "In our tests on 54 crystals with direct gaps over 1.2 eV, it missed the refractive index measured below the gap by 3% on average, while Abbe numbers were about a quarter too high, and absorption near the edge was often only half the measured."}, "notes": ["The remaining notes are on the crystal's structure and ground state.", "Nearly all the compounds of Ra from which the hull is built are copies of like elements' compounds, so a missing competing phase is likelier than usual.", "The gap in r²SCAN is typically 20 to 30% too narrow, by our tests."], "values": {"refractive_index_at_long_wavelengths": 1.67, "electronic_permittivity": 2.8, "refractive_index_at_589_nm": 1.69, "refractive_index_at_589_nm_by_polarisation": {"along a": 1.68, "along b": 1.68, "along c": 1.71}, "birefringence_at_long_wavelengths": 0.032, "birefringence_at_589_nm": 0.034, "abbe_number": 60, "onset_of_direct_absorption_at_1_per_μm_eV": 5.78, "onset_above_band_gap_eV": 0.79, "onset_of_direct_absorption_at_10_per_μm_eV": 6.66, "direct_absorption_at_589_nm_per_μm": 0, "efficiency_of_an_ideal_solar_cell_0.5_μm_thick_by_direct_absorption_percent": 0.0}, "structure": {"cell": {"a": 13, "b": 7.815, "c": 6.762}, "sites": [["Ra", "4c", 0, 0.2595, 0.25], ["Zn", "8e", 0.2291, 0, 0], ["Si", "8g", 0.1194, 0.7064, 0.25], ["O", "4c", 0, 0.6255, 0.25], ["O", "8g", 0.1919, 0.5337, 0.25], ["O", "16h", 0.1343, 0.1873, 0.549]], "relaxed_in": "r²SCAN", "starting_structure": "a guess, made by putting other elements into another crystal's structure, with its cell estimated from like compounds, by learned potentials and a fit to DFT's volumes"}, "ground_state": {"method": "r²SCAN", "program": "dft", "energy_above_hull_meV_per_atom": 0, "magnetic_order": "none"}, "notes_on_the_results": {"notes": ["Every transition is moved up by 1.25 eV, which makes the least direct gap 5.21 eV, as in HSE06. The band gap in HSE06 is 5.00 eV, and without phonons nothing is absorbed between the two.", "The transition across r²SCAN's least direct gap, at Γ, is forbidden or nearly so: its Kane energy 2|p|²/m is under 0.01 eV. The first transition at that point whose mean Kane energy is 1 eV or more lies 0.59 eV higher.", "Direct absorption that is under 1 per μm, but can still matter in a thick piece, begins at the least direct gap of 5.21 eV.", "Some polarisation reaches 1 per μm at 5.50 eV, and at 5.81 eV all of them do, a spread of 0.31 eV. By axis, it is first reached at 5.78 eV along a, 5.81 eV along b and 5.50 eV along c.", "Up to 12 eV, the mean ε₂, smoothed by 0.1 eV, has a peak of 1.9 at 9.2 eV.", "The onsets share the error of HSE06's gap. In our tests on crystals other than halides to which it gave 4 to 6 eV, HSE06 missed 14 measured band gaps by 0.4 eV on average, nearly always too narrow, and 28 edges of absorption by as much, either way."]}, "run_times": {"this_property": ["HSE06 single point with band energies (24 atoms, 3×3×3 k-mesh, bands at 5 k-points): 38 s on 32 vCPUs (Intel Xeon).", "r²SCAN single point with independent-particle optics, 2 runs (24 atoms, 48 k-points): 54 s (1 k-point for the optics, 52 empty bands) and 16 min (83 empty bands, k·p interpolation between the k-points) on 4 vCPUs (Intel Xeon).", "Together these used 89 vCPU-minutes."]}}